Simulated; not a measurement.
{"formula": "Y2O3", "space_group": "Ia-3", "property": "relaxed structure and ground state", "method": {"name": "revPBE+D3", "program": "dft", "in_general": "The crystal is relaxed with density functional theory in a plane-wave PAW code, using revPBE+D3, with spin. That is revPBE, a GGA functional, with the D3(BJ) correction for dispersion forces. DFT starts from a learned potential's guess (PET-MAD or PET-OMat) where that lies near the starting structure, and from the starting structure too where the guess goes far. A few collinear magnetic orders are tried wherever a moment survives, and the relaxation keeps the starting symmetry unless such an order lowers it. All this is at 0 K, for perfectly ordered crystals, without zero-point energy, spin–orbit coupling or a Hubbard U."}, "structure": {"cell": {"a": 10.601}, "sites": [["Y", "8a", 0, 0, 0], ["Y", "24d", 0.2824, 0, 0.25], ["O", "48e", 0.098, 0.1415, 0.6295]], "relaxed_in": "revPBE+D3", "starting_structure": "a measured one from the Crystallography Open Database", "before_relaxation": {"space_group": "Ia-3", "cell": {"a": 10.604}, "sites": [["Y", "8a", 0, 0, 0], ["Y", "24d", 0.2824, 0, 0.25], ["O", "48e", 0.0985, 0.1405, 0.6306]]}}, "values": {"volume_Å3_per_atom": 14.89, "density_g_per_cm3": 5.04, "formation_energy_eV_per_atom": -3.584, "band_gap_eV": 4.34, "least_direct_gap_eV": 4.37, "magnetic_order": "none"}, "measured": ["Measured at 295 K: a = 10.604 Å (Ferreira et al., Journal of Synchrotron Radiation, 2005; COD 1513300). The relaxed volume is 0.1% smaller. In the measured cell, the relaxed fractional coordinates put every atom within 0.02 Å of its measured place."], "notes_on_the_results": {"notes": ["Relaxed Y₂O₃: space group Ia-3, 40 atoms in the primitive cell, 14.89 Å³ per atom, 5.04 g/cm³", "Neighbours: Y1 has 6 O at 2.28 Å [YO₆ octahedron, angles 80 to 100°]. Y2 has 6 O (2 at 2.24, 2 at 2.27 and 2 at 2.34 Å). O has 4 Y at 2.24 to 2.34 Å. The shortest Y–Y distance is 3.51 Å.", "Formation energy: −3.584 eV per atom, from hcp Y (space group P6_3/mmc) and O₂ molecules.", "Magnetism: no moments survive from a start with parallel spins.", "Band gap (revPBE+D3): 4.34 eV, indirect, from a point near k = (0.5, 0, 0) to Γ. At their nearest, the two edges' k-points lie 0.30 Å⁻¹ apart. The least direct gap is 4.37 eV, at Γ. Here k is in the reciprocal axes of the conventional cell."]}, "run_times": {"this_calculation": ["The learned potential PET-MAD, first guess at the structure, which DFT may not use (40 atoms): 13 s on 4 vCPUs (AMD EPYC).", "revPBE+D3 single point, 2 runs (40 atoms): 19 s (4×4×4 k-mesh) and 27 s (3×3×3 k-mesh, spin-polarised) on 4 vCPUs (AMD EPYC).", "revPBE+D3 relaxation (40 atoms, 3×3×3 k-mesh, 5 steps): 22 s on 16 vCPUs (Intel Xeon).", "revPBE+D3 single point with band energies (40 atoms, 3×3×3 k-mesh, bands at 26 k-points): 10 s on 16 vCPUs (AMD EPYC).", "revPBE+D3 single point with band energies (40 atoms, 3×3×3 k-mesh, bands at 12 k-points): 22 s on 4 vCPUs (AMD EPYC).", "s-dftd3, D3 dispersion energies at several volumes (40 atoms): 1 s on 4 vCPUs (AMD EPYC).", "Together these used 14 vCPU-minutes."]}}